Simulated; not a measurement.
{"material": "amorphous Si₃N₄ on monolayer WS₂", "family": "amorphous insulators on monolayer channels", "design": {"channel": "WS2", "host": "Si", "guest": "Si", "share": 0.3, "nitrogen": 1}, "what": "one periodic stack of amorphous Si₃N₄ and monolayer WS₂, with two interfaces", "formula": "W12H8N88S24Si64", "method": "A stack is periodic, with one perfect trigonal prismatic sheet of 12 formula units between the two faces of a film of the insulator. The film was melted and quenched alone by the learned potential PET-MAD, with every mass set to 25 u, and four hydrogens on each face, which extra anions balance (two H₂O in an oxide). Restraints kept it within 21 Å, the anions apart, and each hydrogen on an anion near its face. That potential, with D3's dispersion, laid the sheet on the film and set the stack's height. Then r²SCAN+rVV10 relaxed its atoms for up to about eight steps at Γ, and r²SCAN at one other k-point lined up the sheet and the film's middle by the potentials at their atoms. The insulator's edges are medians over 4 cells of the glass alone, which PET-MAD quenched and r²SCAN relaxed. They are from PBE0 with 1/ε∞ of exact exchange, in one snapshot of PET-MAD's zero-point and 300 K vibrations. The sheet is cut from the 2H crystal, as r²SCAN+rVV10 relaxes that. Its edges are the free sheet's in HSE06, each moved as spin–orbit coupling moves r²SCAN's. The code is our DFT code, but for the crystal, the spin–orbit shifts and the glass's ε∞, which are VASP's.", "check_against_measurements": {"summary": "This method failed its check, against 20 barriers for holes by photoemission on MoS₂ and WS₂ of one or more layers. A change of insulator was 1.31 eV off (root mean square), where 0.5 was allowed and predicting no change gives 1.28. The values were 1.0 eV off, and the worst, one each of TiO₂ and ZnO, 2.5 eV. Three changes of channel on silica were 0.95 eV off, against 0.57. Six conduction edges by internal photoemission were from 0.4 eV too low to 1.4 eV too high. These figures are from before hydrogen was tethered to the anions in the melt. The channel's gap, which the barrier for electrons subtracts, is unchecked, as are the density, the permittivity and the bonds.", "properties": {}}, "caveats": ["The barriers rest on the dipoles of the film's faces, which the potential and the assumed amount of hydrogen set, and the standard errors leave that out. The potential feels no long-range field, and nothing keeps a film unpolarised. So a stack's barriers are for the film's middle, between faces whose own can differ by 2 eV. An insulator that is grown on a sheet may meet it quite differently, and its screening of the sheet's gap isn't included.", "A stack has a gap if r²SCAN gives it over 0.3 eV at its one k-point. The others are averaged in, and the mean is unsound if they are the majority.", "By our own rule, a cell is partly crystallised if its cations' strongest Bragg peak is over half a perfect crystal's. Glassy ones have 0.15 to 0.4 of it, and some lie between.", "The hybrid's gaps of these glasses can miss those of real films by about 2 eV either way. Silica's is 9.9 eV against a measured 8.9 (Afanas'ev and Stesmans, 2000).", "The quick quench leaves defects in some films, such as molecules of water, or silicon with under four anions."], "this_stack": {"electron_barrier_ev": 0.292, "hole_barrier_ev": 2.273, "r2scan_gap_at_one_k_point_ev": 0.908}, "mean_of_all_stacks": {"electron_barrier_ev": 1.307, "hole_barrier_ev": 1.258, "percent_with_a_gap": 62.5}, "partly_crystallised": false, "strongest_bragg_peak_of_the_cations": 0.202, "closest_pair_across_without_hydrogen": {"atoms": "S–Si", "angstrom": 2.58}, "hydrogens_on_no_anion": 0, "oxygens_with_two_or_more_hydrogens": 0, "silicons_with_under_four_anions": 6, "quench_ps": 14.1, "structure_from_learned_potential": {"lattice_angstrom": [[10.97, 0.0, 0.0], [-5.485, 9.5, 0.0], [0.0, 0.0, 25.782]], "sites_fractional": [["W", 0.1691, 0.6537, 0.0537], ["S", 0.8335, 0.3205, 0.9929], ["S", 0.8358, 0.3218, 0.114], ["W", 0.3347, 0.987, 0.0553], ["S", 0.0021, 0.6556, 0.9934], ["S", 0.0034, 0.6529, 0.1141], ["W", 0.1697, 0.1544, 0.0536], ["S", 0.8343, 0.8196, 0.9939], ["S", 0.8326, 0.8216, 0.1157], ["W", 0.3349, 0.4874, 0.0534], ["S", 0.0014, 0.1532, 0.9926], ["S", 0.003, 0.155, 0.1126], ["W", 0.5014, 0.8205, 0.0542], ["S", 0.1695, 0.4885, 0.9923], ["S", 0.1676, 0.4865, 0.1141], ["W", 0.5014, 0.3207, 0.0545], ["S", 0.1686, 0.9859, 0.9941], ["S", 0.1678, 0.9885, 0.1155], ["W", 0.6676, 0.654, 0.0551], ["S", 0.3364, 0.3208, 0.9929], ["S", 0.3349, 0.3219, 0.1146], ["W", 0.8336, 0.9867, 0.0538], ["S", 0.5033, 0.6547, 0.9935], ["S", 0.4992, 0.6535, 0.1146], ["W", 0.6679, 0.1536, 0.0543], ["S", 0.335, 0.822, 0.9941], ["S", 0.3347, 0.8196, 0.1155], ["W", 0.8352, 0.4879, 0.0539], ["S", 0.4997, 0.1521, 0.9949], ["S", 0.5027, 0.1551, 0.1156], ["W", 0.0011, 0.8205, 0.0552], ["S", 0.6677, 0.4881, 0.9939], ["S", 0.6688, 0.4868, 0.115], ["W", 0.002, 0.3217, 0.0528], ["S", 0.6672, 0.9871, 0.9933], ["S", 0.6687, 0.9877, 0.1147], ["Si", 0.4759, 0.9413, 0.5773], ["N", 0.575, 0.2832, 0.8854], ["Si", 0.7589, 0.8407, 0.7246], ["Si", 0.1923, 0.0698, 0.5075], ["Si", 0.6196, 0.8747, 0.5063], ["N", 0.7005, 0.9248, 0.3825], ["Si", 0.1416, 0.3064, 0.3683], ["N", 0.3798, 0.0137, 0.2825], ["Si", 0.4866, 0.1008, 0.4793], ["Si", 0.6807, 0.2961, 0.4088], ["N", 0.5936, 0.9386, 0.2397], ["Si", 0.3833, 0.5438, 0.5177], ["Si", 0.4732, 0.1497, 0.6076], ["N", 0.8813, 0.6778, 0.2067], ["N", 0.4742, 0.4672, 0.5347], ["Si", 0.7708, 0.5838, 0.7488], ["N", 0.9597, 0.2127, 0.4996], ["N", 0.661, 0.657, 0.738], ["Si", 0.507, 0.5665, 0.6984], ["Si", 0.502, 0.8571, 0.8828], ["N", 0.8417, 0.1244, 0.6508], ["N", 0.6766, 0.9232, 0.7531], ["N", 0.6502, 0.2045, 0.6163], ["N", 0.7523, 0.5568, 0.4875], ["Si", 0.1329, 0.5898, 0.2877], ["N", 0.3501, 0.3689, 0.2515], ["N", 0.0684, 0.3513, 0.5994], ["Si", 0.0285, 0.2355, 0.6526], ["N", 0.1965, 0.2096, 0.7824], ["N", 0.3204, 0.8207, 0.5456], ["N", 0.7642, 0.8378, 0.6564], ["N", 0.4709, 0.409, 0.431], ["N", 0.8809, 0.1779, 0.2218], ["N", 0.9572, 0.4709, 0.2691], ["Si", 0.9981, 0.4647, 0.6033], ["N", 0.3355, 0.1127, 0.4688], ["N", 0.9268, 0.4055, 0.7784], ["N", 0.919, 0.0047, 0.572], ["N", 0.487, 0.9337, 0.3486], ["Si", 0.1975, 0.8311, 0.5839], ["Si", 0.7696, 0.6813, 0.639], ["Si", 0.0312, 0.0562, 0.7902], ["N", 0.1275, 0.6239, 0.8429], ["N", 0.3622, 0.9643, 0.6261], ["Si", 0.5003, 0.8353, 0.7414], ["N", 0.5672, 0.5197, 0.3251], ["Si", 0.5432, 0.1039, 0.7572], ["N", 0.9184, 0.1061, 0.8146], ["N", 0.7926, 0.2269, 0.4101], ["N", 0.8748, 0.4332, 0.5556], ["N", 0.9373, 0.9148, 0.3715], ["Si", 0.3061, 0.2347, 0.6738], ["N", 0.3616, 0.3938, 0.7072], ["N", 0.1132, 0.6003, 0.7237], ["Si", 0.771, 0.7345, 0.223], ["Si", 0.9296, 0.6193, 0.2569], ["Si", 0.7343, 0.0167, 0.8145], ["N", 0.4549, 0.9572, 0.7195], ["Si", 0.9228, 0.0353, 0.5053], ["Si", 0.3568, 0.7764, 0.4866], ["N", 0.2169, 0.4755, 0.5159], ["N", 0.2156, 0.1919, 0.3858], ["Si", 0.7672, 0.0218, 0.2542], ["N", 0.4381, 0.1313, 0.8004], ["Si", 0.931, 0.29, 0.2744], ["N", 0.8433, 0.6908, 0.5825], ["Si", 0.6968, 0.2838, 0.5528], ["Si", 0.7831, 0.9694, 0.615], ["N", 0.458, 0.9802, 0.892], ["N", 0.4933, 0.1797, 0.3865], ["N", 0.256, 0.5669, 0.2575], ["N", 0.1358, 0.9706, 0.8014], ["Si", 0.2561, 0.4226, 0.2832], ["N", 0.4316, 0.6788, 0.7019], ["N", 0.628, 0.2754, 0.4753], ["Si", 0.4976, 0.9546, 0.2824], ["N", 0.6628, 0.9081, 0.8628], ["Si", 0.3131, 0.9592, 0.693], ["Si", 0.7844, 0.8457, 0.4103], ["Si", 0.8372, 0.6105, 0.4313], ["N", 0.0055, 0.7088, 0.4301], ["N", 0.6301, 0.9308, 0.5719], ["Si", 0.1133, 0.3135, 0.5385], ["Si", 0.0559, 0.0571, 0.4049], ["Si", 0.9274, 0.8695, 0.3069], ["N", 0.6666, 0.144, 0.8111], ["N", 0.5125, 0.9413, 0.4641], ["N", 0.0941, 0.6638, 0.6157], ["N", 0.911, 0.3983, 0.6635], ["N", 0.0848, 0.3176, 0.3042], ["Si", 0.0182, 0.5833, 0.7924], ["Si", 0.2026, 0.9056, 0.2947], ["N", 0.9385, 0.6797, 0.7821], ["N", 0.4492, 0.6713, 0.3955], ["N", 0.3843, 0.6862, 0.8897], ["Si", 0.2254, 0.3571, 0.7518], ["Si", 0.525, 0.1253, 0.8576], ["N", 0.1362, 0.8453, 0.7017], ["N", 0.9705, 0.1554, 0.3951], ["N", 0.3252, 0.1156, 0.7111], ["Si", 0.2928, 0.6349, 0.8364], ["N", 0.0932, 0.9662, 0.2815], ["Si", 0.5268, 0.8506, 0.3946], ["N", 0.0821, 0.3211, 0.7114], ["Si", 0.0359, 0.8469, 0.757], ["Si", 0.2858, 0.115, 0.7785], ["N", 0.3043, 0.4561, 0.3515], ["N", 0.8212, 0.89, 0.2606], ["Si", 0.0036, 0.4172, 0.7196], ["Si", 0.5095, 0.4981, 0.2609], ["Si", 0.2834, 0.6273, 0.7413], ["Si", 0.0356, 0.6774, 0.6777], ["N", 0.683, 0.2204, 0.7204], ["Si", 0.3724, 0.231, 0.415], ["N", 0.6869, 0.4309, 0.7793], ["N", 0.4131, 0.2611, 0.6208], ["Si", 0.0925, 0.0657, 0.5913], ["N", 0.1172, 0.4099, 0.4149], ["N", 0.157, 0.9595, 0.564], ["Si", 0.1439, 0.7407, 0.3963], ["N", 0.1639, 0.6299, 0.3506], ["Si", 0.7638, 0.2281, 0.6643], ["N", 0.7702, 0.9021, 0.4774], ["N", 0.046, 0.0133, 0.4693], ["N", 0.7968, 0.1403, 0.3077], ["Si", 0.7487, 0.3223, 0.7764], ["N", 0.3682, 0.76, 0.786], ["Si", 0.2526, 0.5776, 0.393], ["N", 0.1292, 0.7386, 0.2615], ["Si", 0.803, 0.1042, 0.37], ["N", 0.2482, 0.4974, 0.7866], ["N", 0.7571, 0.4633, 0.3861], ["N", 0.8596, 0.6348, 0.6862], ["N", 0.5055, 0.0997, 0.5458], ["N", 0.8719, 0.6831, 0.3092], ["N", 0.2218, 0.9046, 0.3623], ["N", 0.4709, 0.7141, 0.5029], ["N", 0.6033, 0.6226, 0.2206], ["N", 0.5835, 0.554, 0.6407], ["Si", 0.3986, 0.0236, 0.353], ["N", 0.6337, 0.3975, 0.5595], ["N", 0.1801, 0.1965, 0.5446], ["Si", 0.7308, 0.5787, 0.3483], ["N", 0.2551, 0.7119, 0.436], ["N", 0.1291, 0.1518, 0.6498], ["N", 0.9278, 0.9184, 0.7476], ["Si", 0.807, 0.5523, 0.549], ["N", 0.7253, 0.6729, 0.4023], ["Si", 0.9617, 0.2781, 0.4385], ["Si", 0.5196, 0.4279, 0.5943], ["Si", 0.4726, 0.5267, 0.3792], ["Si", 0.5776, 0.43, 0.4907], ["H", 0.9217, 0.1941, 0.1858], ["H", 0.3241, 0.6283, 0.2298], ["H", 0.1572, 0.7567, 0.223], ["H", 0.103, 0.0217, 0.2489], ["H", 0.6322, 0.3155, 0.9182], ["H", 0.9634, 0.1994, 0.8336], ["H", 0.14, 0.7069, 0.8645], ["H", 0.5977, 0.3645, 0.8611]]}, "structure_after_r2scan": {"lattice_angstrom": [[10.97, 0.0, 0.0], [-5.485, 9.5, 0.0], [0.0, 0.0, 25.782]], "sites_fractional": [["W", 0.1393, 0.6212, 0.0544], ["S", 0.8043, 0.2887, 0.9938], ["S", 0.8052, 0.2887, 0.1154], ["W", 0.305, 0.9547, 0.0561], ["S", 0.9718, 0.6233, 0.9944], ["S", 0.9751, 0.6199, 0.1156], ["W", 0.1401, 0.1213, 0.0547], ["S", 0.8041, 0.7864, 0.9962], ["S", 0.8041, 0.7922, 0.1181], ["W", 0.3051, 0.4544, 0.055], ["S", 0.972, 0.1205, 0.9936], ["S", 0.9741, 0.1219, 0.1141], ["W", 0.4714, 0.7878, 0.0553], ["S", 0.1396, 0.455, 0.9934], ["S", 0.1376, 0.4538, 0.1156], ["W", 0.4722, 0.2887, 0.0563], ["S", 0.1379, 0.9524, 0.9949], ["S", 0.1394, 0.9561, 0.1172], ["W", 0.637, 0.6218, 0.0578], ["S", 0.3073, 0.2884, 0.9942], ["S", 0.3044, 0.2879, 0.1164], ["W", 0.804, 0.9553, 0.0551], ["S", 0.4738, 0.6213, 0.9952], ["S", 0.4672, 0.6205, 0.1168], ["W", 0.6375, 0.1215, 0.0551], ["S", 0.3056, 0.7896, 0.9945], ["S", 0.3044, 0.7868, 0.1167], ["W", 0.8058, 0.4559, 0.0555], ["S", 0.4697, 0.1214, 0.9955], ["S", 0.4725, 0.1215, 0.117], ["W", 0.9722, 0.788, 0.057], ["S", 0.6383, 0.4582, 0.9962], ["S", 0.6396, 0.4544, 0.1175], ["W", 0.9719, 0.2885, 0.0542], ["S", 0.6375, 0.9543, 0.9942], ["S", 0.6382, 0.9558, 0.1158], ["Si", 0.4833, 0.9494, 0.5772], ["N", 0.5798, 0.2843, 0.887], ["Si", 0.7663, 0.8475, 0.7245], ["Si", 0.1984, 0.0766, 0.5066], ["Si", 0.6272, 0.8848, 0.5058], ["N", 0.7056, 0.9321, 0.3818], ["Si", 0.1467, 0.3137, 0.3678], ["N", 0.3854, 0.0213, 0.2813], ["Si", 0.4935, 0.1086, 0.4797], ["Si", 0.6842, 0.3029, 0.4072], ["N", 0.6008, 0.946, 0.2388], ["Si", 0.3922, 0.5526, 0.5167], ["Si", 0.4808, 0.158, 0.6085], ["N", 0.8813, 0.6796, 0.2069], ["N", 0.4823, 0.475, 0.5335], ["Si", 0.7782, 0.5904, 0.749], ["N", 0.9669, 0.2214, 0.4994], ["N", 0.6687, 0.6634, 0.7372], ["Si", 0.5144, 0.574, 0.6979], ["Si", 0.513, 0.8626, 0.8838], ["N", 0.8491, 0.132, 0.6507], ["N", 0.6842, 0.9294, 0.7533], ["N", 0.6575, 0.2121, 0.6176], ["N", 0.7596, 0.563, 0.4868], ["Si", 0.1382, 0.5975, 0.2869], ["N", 0.3564, 0.3769, 0.2514], ["N", 0.0769, 0.3593, 0.5993], ["Si", 0.0359, 0.2431, 0.6526], ["N", 0.2048, 0.2169, 0.7817], ["N", 0.3277, 0.8296, 0.5453], ["N", 0.7712, 0.8448, 0.656], ["N", 0.4768, 0.4155, 0.4304], ["N", 0.8873, 0.1878, 0.2214], ["N", 0.9618, 0.4783, 0.2695], ["Si", 0.0069, 0.4726, 0.604], ["N", 0.3419, 0.1187, 0.4679], ["N", 0.9355, 0.4132, 0.7796], ["N", 0.926, 0.0141, 0.5717], ["N", 0.4916, 0.9405, 0.3474], ["Si", 0.2051, 0.839, 0.5843], ["Si", 0.7772, 0.6883, 0.6388], ["Si", 0.0393, 0.0636, 0.7898], ["N", 0.1366, 0.6319, 0.8434], ["N", 0.3689, 0.9714, 0.6259], ["Si", 0.5082, 0.8432, 0.7411], ["N", 0.5742, 0.5305, 0.3239], ["Si", 0.5523, 0.1112, 0.7577], ["N", 0.927, 0.113, 0.8141], ["N", 0.7974, 0.2351, 0.4097], ["N", 0.8815, 0.4394, 0.5566], ["N", 0.9416, 0.9238, 0.3694], ["Si", 0.3128, 0.2418, 0.6738], ["N", 0.3684, 0.4013, 0.7066], ["N", 0.1203, 0.6069, 0.724], ["Si", 0.7742, 0.7437, 0.2165], ["Si", 0.9332, 0.6263, 0.2571], ["Si", 0.7424, 0.0225, 0.8152], ["N", 0.4655, 0.9667, 0.7185], ["Si", 0.9303, 0.0443, 0.5049], ["Si", 0.3646, 0.7863, 0.486], ["N", 0.2256, 0.4834, 0.5151], ["N", 0.2208, 0.1997, 0.3857], ["Si", 0.7742, 0.0295, 0.253], ["N", 0.4452, 0.1357, 0.8007], ["Si", 0.9359, 0.2982, 0.2742], ["N", 0.8528, 0.6983, 0.5824], ["Si", 0.7051, 0.2924, 0.5553], ["Si", 0.7906, 0.977, 0.6149], ["N", 0.4627, 0.9812, 0.8918], ["N", 0.4977, 0.1879, 0.3841], ["N", 0.263, 0.5758, 0.2575], ["N", 0.1432, 0.9785, 0.8011], ["Si", 0.2613, 0.4297, 0.2827], ["N", 0.439, 0.6861, 0.7015], ["N", 0.63, 0.2844, 0.4735], ["Si", 0.5038, 0.9626, 0.2807], ["N", 0.6743, 0.9158, 0.8638], ["Si", 0.3212, 0.9668, 0.6934], ["Si", 0.7909, 0.8542, 0.4093], ["Si", 0.8431, 0.6172, 0.4305], ["N", 0.0118, 0.7137, 0.4294], ["N", 0.6376, 0.9397, 0.5716], ["Si", 0.1205, 0.3216, 0.5382], ["Si", 0.061, 0.0636, 0.4037], ["Si", 0.9316, 0.877, 0.3044], ["N", 0.6735, 0.1491, 0.8117], ["N", 0.5204, 0.9526, 0.4649], ["N", 0.1029, 0.6709, 0.6162], ["N", 0.9199, 0.4059, 0.6641], ["N", 0.0901, 0.3254, 0.3041], ["Si", 0.0256, 0.591, 0.7936], ["Si", 0.2074, 0.914, 0.2929], ["N", 0.9459, 0.6867, 0.7822], ["N", 0.4549, 0.6774, 0.395], ["N", 0.3979, 0.6906, 0.8887], ["Si", 0.2334, 0.3651, 0.7519], ["Si", 0.5307, 0.1279, 0.8585], ["N", 0.1442, 0.8518, 0.7018], ["N", 0.9752, 0.1629, 0.3952], ["N", 0.3331, 0.1233, 0.711], ["Si", 0.3026, 0.6449, 0.8364], ["N", 0.099, 0.976, 0.2801], ["Si", 0.5318, 0.8564, 0.3927], ["N", 0.09, 0.3288, 0.7113], ["Si", 0.0433, 0.8536, 0.7571], ["Si", 0.2945, 0.1223, 0.7789], ["N", 0.3097, 0.4633, 0.3512], ["N", 0.827, 0.8972, 0.2574], ["Si", 0.0111, 0.4242, 0.7207], ["Si", 0.515, 0.5094, 0.2596], ["Si", 0.2913, 0.6349, 0.7413], ["Si", 0.0425, 0.6833, 0.6782], ["N", 0.6929, 0.229, 0.7214], ["Si", 0.3782, 0.2377, 0.4139], ["N", 0.6949, 0.4377, 0.7793], ["N", 0.4195, 0.2686, 0.6204], ["Si", 0.0993, 0.0735, 0.5907], ["N", 0.1234, 0.418, 0.4149], ["N", 0.1649, 0.9676, 0.5637], ["Si", 0.1504, 0.7483, 0.3951], ["N", 0.1711, 0.638, 0.3498], ["Si", 0.7721, 0.2357, 0.6654], ["N", 0.7776, 0.9118, 0.4766], ["N", 0.0525, 0.0215, 0.4684], ["N", 0.803, 0.1471, 0.3072], ["Si", 0.7571, 0.3289, 0.778], ["N", 0.3756, 0.7687, 0.7854], ["Si", 0.2589, 0.5844, 0.3921], ["N", 0.1335, 0.7461, 0.2605], ["Si", 0.8073, 0.1113, 0.3696], ["N", 0.2566, 0.5054, 0.7865], ["N", 0.7616, 0.4708, 0.3849], ["N", 0.8667, 0.6416, 0.6861], ["N", 0.5151, 0.1099, 0.5462], ["N", 0.882, 0.6935, 0.31], ["N", 0.2253, 0.9118, 0.3609], ["N", 0.4787, 0.7237, 0.5021], ["N", 0.6056, 0.6321, 0.2188], ["N", 0.5909, 0.5613, 0.6401], ["Si", 0.4023, 0.0297, 0.3517], ["N", 0.6412, 0.4052, 0.5595], ["N", 0.1859, 0.2032, 0.5437], ["Si", 0.7379, 0.5886, 0.3471], ["N", 0.2651, 0.7234, 0.4347], ["N", 0.1363, 0.1589, 0.6494], ["N", 0.9357, 0.9252, 0.7472], ["Si", 0.8136, 0.5592, 0.5484], ["N", 0.7324, 0.6813, 0.402], ["Si", 0.9673, 0.286, 0.438], ["Si", 0.5258, 0.4356, 0.5934], ["Si", 0.4792, 0.5334, 0.3786], ["Si", 0.5846, 0.4347, 0.4895], ["H", 0.9328, 0.2052, 0.1863], ["H", 0.3171, 0.6236, 0.2249], ["H", 0.1614, 0.7635, 0.222], ["H", 0.1072, 0.0278, 0.2466], ["H", 0.6291, 0.3125, 0.9215], ["H", 0.9712, 0.2007, 0.8366], ["H", 0.1459, 0.7107, 0.8669], ["H", 0.6008, 0.3688, 0.8648]]}, "definitions": "The barrier for holes is the channel's valence edge less the insulator's, and that for electrons is the insulator's conduction edge less the channel's. By our own rule, the glass's valence edge passes over one filled level for every 20 anions, which in oxides usually puts it 0.2 to 0.7 eV under the highest, and with nitrogen can put it further. Its conduction edge passes over up to as many empty levels that are spread over fewer than ten atoms.", "run_times": ["r²SCAN and HSE06 on the channel in our DFT code, 2 runs (3 to 12 atoms): 22 to 28 s each on 16 vCPUs (AMD EPYC, Intel Xeon).", "melt, quench and vibrations of the glass with PET-MAD, 6 runs (133 atoms): 1,193 to 2,616 s each on 4 vCPUs (AMD EPYC, Intel Xeon).", "r²SCAN relaxation of the glass in our DFT code, 4 runs (133 atoms): 79 to 290 s each on 16 vCPUs (AMD EPYC, Intel Xeon).", "levels of the glass in our DFT code, once with HSE06 and twice with dielectric-dependent PBE0, 4 runs (133 atoms): 159 to 554 s each on 16 vCPUs (AMD EPYC).", "r²SCAN relaxation of the glass in our DFT code, with no result, 2 runs: 426 to 489 s each on 16 vCPUs (AMD EPYC, Intel Xeon).", "melt and quench of the film with PET-MAD, 16 runs (160 atoms): 2,621 to 3,256 s each on 4 vCPUs (AMD EPYC).", "relaxation of the sheet on the film with PET-MAD and D3, 16 runs (196 atoms): 550 to 832 s each on 4 vCPUs (AMD EPYC).", "r²SCAN+rVV10 relaxation of the stack in our DFT code, 16 runs (196 atoms): 64 to 168 s each on 16 vCPUs (AMD EPYC, Intel Xeon)."]}